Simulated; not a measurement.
{"material": "amorphous SiO₂/largely crystalline HfO₂ with an oxide layer of 75% P and 25% Ti", "family": "dipole layers between amorphous silica and largely crystalline hafnia", "design": {"dopant": "P", "codopant": "Ti", "share": 25}, "added_cations_1e14_per_cm2": {"P": 5.44, "Ti": 1.81}, "method": "Learned potentials made this structure. NEP89 quenched the two films, and PET-MAD relaxed them, and then, with every mass set to 25 u, melted the middle of the stack at 5000 K, held it at 3200 K for 4.5 ps, cooled it to 1400 K in 9 ps and then to 100 K, and relaxed it. r²SCAN at 500 eV (PAW, Γ point, dipole correction) then relaxed it for up to 12 steps, towards 0.12 eV/Å. Atoms tagged 0 stayed where the potentials put them, and those tagged 2 moved as one body. The undoped stacks' and crystalline oxides' values were calculated beforehand in the DFT code, with the same PAW files. A threshold shift is the vacuum step of a blank, which is the same stack with a layer of HfO₂, less this stack's. Each film's order is measured by the strongest Bragg peak of its outermost 12 cations, which is 1 in a perfect crystal. With only that many atoms, even a glass has a sizeable peak by chance. They are mostly atoms that are held during the melt, so either film can be less ordered nearer the layer. A cell counts only if a chain of bonds to oxygen joins the silica to the hafnia. By our own rule, a bond is within 1.25 times the sum of two covalent radii, or 3.1 Å for Ag, Cd, Hg, Tl, Pb, Bi and Po. This test wasn't applied to the blank's cells, or to those of the check against measurements. In trials with P alone, no chain of bonds joined the silica to the hafnia in 3 of 16 cells. The shift of such a cell is that of two separate faces with the oxide between them, and not of a bonded gate stack.", "check_against_measurements": "This method missed its check: for six elements, differences between mean shifts were 0.32 V off, where 0.25 was allowed and predicting no change gives 0.44. That supports a large change's direction, and not its size. The other quantities are unchecked. No measured shift was compared for P. Measured with Ti alone, in other stacks: about +0.25 V for 1 nm of its oxide (Maeng et al., Applied Physics Letters 96, 082905, 2010).", "limits": "There is no silicon channel, gate metal or fixed charge, and the layer was put at the interface by hand. The potentials have no explicit long-range electrostatics. PET-MAD's energies favour large dipoles more than r²SCAN's do, so it probably exaggerates differences between layers. The slab's free faces can set its gap. The melt's height is fixed by an assumed volume for each oxide, which the added thickness mostly repeats.", "zero_of_the_shifts": "The blank only adds HfO₂ to HfO₂, which should shift nothing, yet its vacuum step lies 0.26 ± 0.05 V from that of the stack with no layer, for an unknown cause. So the zero of these shifts is unsure by about that much, and those from the blank were mostly more negative than the measured ones.", "threshold_shift_of_all_cells_V": {"mean": -0.419, "standard_error": 0.09, "cells": 112, "mean_from_the_stack_with_no_layer": -0.178}, "r2SCAN": {"vacuum_step_hafnia_less_silica_eV": -0.984, "slab_gap_eV": 2.703, "highest_filled_state_shares": {"O": 0.95, "Si": 0.0, "Hf": 0.01, "Ti": 0.0, "P": 0.03}, "lowest_empty_state_shares": {"O": 0.22, "Si": 0.01, "Hf": 0.02, "Ti": 0.74, "P": 0.01}, "threshold_shift_V": 0.437, "largest_force_left_eV_per_angstrom": 0.099, "dopants": {"P": {"effective_coordination_number": 3.92, "oxygen_bond_angstrom": 1.537, "share_of_its_oxygens_on_Si": 0.17, "share_of_its_oxygens_on_Hf": 0.57}, "Ti": {"effective_coordination_number": 4.22, "oxygen_bond_angstrom": 1.836, "share_of_its_oxygens_on_Si": 0.44, "share_of_its_oxygens_on_Hf": 0.11}}, "strongest_Bragg_peak_of_the_outermost": {"Hf": 1.0, "Si": 0.59}, "fewest_bonds_to_cut_to_part_the_films": 5, "Si_O_Si_bridges": 44, "oxygens_on_one_Si": 8, "O_O_bonds": 0}, "structure_from_the_learned_potentials": {"cell_angstrom": [10.5, 10.5, 30.0], "elements": "O O Si Si O O O O O Si O O O Si Si Si O O Si O Si O O Si O Si O Si O O O O O O O Si Si O Si O Si Si Si O O O Si Si O Si O O O O Si O O Si O O O O O O Si O O O O O Si O Hf O O O O Hf Hf Hf O O O O O Hf O Hf O Hf O O O O Hf Hf O O Hf O O O Hf Hf Hf O O O O Hf O O Hf O O Hf Hf O O O O O O O O Hf O Hf O O O O Hf O O O Hf Hf O Hf O O Hf O Ti P O O Ti O P O O O O O P P O O O O O O P O O O O O P", "tags": "010111000101001111101011001110110110000000100001010000011011101101010011221212221111212121112222121211121222112221121122122111121112122122211212111111111111111111111111111", "positions_angstrom": [[4.548, 9.423, 6.258], [9.849, 3.647, 9.224], [1.286, 8.733, 8.867], [0.414, 2.52, 9.689], [6.042, 2.373, 15.415], [4.775, 1.102, 13.459], [8.358, 1.677, 8.428], [8.595, 7.397, 7.721], [8.01, 4.345, 7.533], [4.574, 6.201, 10.269], [7.079, 8.586, 5.768], [1.542, 0.763, 12.226], [4.397, 6.359, 8.645], [4.321, 5.8, 7.148], [5.725, 7.906, 12.421], [4.13, 10.093, 13.599], [8.914, 8.646, 10.03], [7.968, 4.905, 12.235], [9.166, 5.885, 11.754], [0.946, 1.65, 8.41], [9.367, 7.334, 9.168], [2.76, 8.645, 8.179], [5.912, 1.363, 9.668], [5.048, 2.59, 14.11], [8.089, 6.135, 5.542], [7.242, 4.876, 6.189], [7.009, 8.69, 11.848], [4.334, 1.769, 9.733], [5.203, 8.878, 13.642], [6.336, 0.711, 5.286], [4.784, 7.6, 11.085], [3.189, 5.497, 10.754], [6.229, 2.314, 7.325], [5.983, 6.431, 13.079], [4.115, 2.996, 10.787], [0.662, 1.818, 6.799], [0.393, 9.435, 6.192], [3.767, 2.085, 8.26], [6.037, 2.273, 5.728], [2.039, 2.406, 6.223], [8.977, 3.139, 7.997], [6.831, 1.205, 8.326], [2.408, 10.317, 11.238], [0.237, 0.528, 5.893], [6.647, 10.227, 7.705], [4.456, 2.57, 5.587], [3.451, 2.866, 6.842], [8.612, 8.751, 11.637], [1.895, 8.942, 5.75], [2.832, 3.958, 11.014], [9.952, 2.892, 6.714], [6.951, 3.549, 5.216], [3.434, 4.455, 7.125], [9.718, 8.455, 5.599], [8.378, 7.651, 6.134], [3.44, 0.554, 10.265], [1.683, 3.405, 10.086], [3.227, 8.516, 6.605], [8.946, 9.16, 15.5], [1.216, 4.735, 14.548], [3.286, 9.554, 12.337], [3.613, 6.975, 6.278], [5.722, 3.713, 13.129], [5.772, 5.207, 10.807], [6.135, 9.835, 6.208], [9.03, 6.056, 10.133], [0.512, 7.299, 9.044], [9.184, 7.389, 12.346], [0.296, 9.447, 7.805], [5.799, 5.492, 6.582], [6.355, 5.019, 12.341], [1.447, 9.4, 10.327], [1.48, 0.163, 23.254], [5.314, 8.918, 22.775], [9.337, 7.195, 20.85], [0.111, 0.167, 24.727], [9.043, 8.823, 18.966], [9.316, 1.913, 24.354], [1.479, 7.163, 23.253], [9.316, 8.912, 24.357], [4.83, 0.391, 19.001], [9.253, 10.091, 12.239], [3.669, 8.608, 19.417], [3.828, 0.145, 21.212], [5.36, 7.166, 24.733], [7.702, 7.385, 19.472], [8.171, 0.163, 24.782], [5.242, 1.689, 20.675], [2.591, 1.913, 22.97], [9.941, 5.22, 20.697], [2.073, 3.628, 17.188], [3.662, 8.312, 16.41], [0.112, 7.166, 24.727], [8.171, 3.664, 24.781], [4.064, 8.912, 24.358], [6.728, 7.164, 23.259], [10.434, 6.487, 16.79], [0.064, 5.419, 22.77], [2.173, 7.163, 19.385], [7.839, 1.914, 22.971], [4.004, 5.413, 16.466], [5.948, 0.062, 16.445], [7.54, 3.715, 18.879], [1.479, 3.664, 23.253], [5.279, 9.14, 20.733], [8.171, 7.162, 24.784], [5.36, 0.165, 24.732], [7.84, 5.414, 22.97], [6.499, 0.177, 21.176], [4.978, 9.26, 17.737], [7.842, 8.913, 22.971], [5.36, 3.665, 24.733], [4.063, 5.413, 24.359], [3.516, 2.456, 19.827], [9.243, 3.291, 20.045], [4.064, 1.912, 24.36], [9.968, 8.478, 17.21], [6.431, 8.929, 19.006], [0.065, 8.918, 22.77], [5.313, 5.418, 22.776], [1.091, 3.658, 21.104], [0.111, 3.665, 24.726], [2.919, 3.664, 24.781], [5.724, 4.513, 18.111], [1.281, 0.055, 21.007], [10.353, 1.739, 20.699], [6.52, 3.175, 20.57], [6.729, 0.162, 23.26], [6.45, 7.461, 21.095], [1.162, 1.814, 19.122], [0.882, 5.476, 19.313], [2.919, 0.163, 24.782], [2.041, 3.663, 19.223], [0.064, 1.918, 22.768], [2.593, 8.914, 22.967], [9.236, 0.183, 20.77], [9.316, 5.413, 24.355], [6.728, 3.664, 23.259], [5.313, 1.919, 22.775], [2.731, 0.408, 19.517], [1.494, 7.385, 21.137], [2.918, 7.163, 24.78], [10.297, 9.008, 20.609], [2.591, 5.414, 22.969], [10.317, 1.066, 12.553], [6.756, 1.352, 16.341], [3.107, 10.193, 14.884], [1.236, 8.912, 16.035], [2.682, 4.311, 15.723], [10.162, 1.693, 10.825], [9.368, 0.133, 15.623], [3.68, 3.144, 14.774], [8.23, 7.016, 17.404], [3.507, 5.497, 18.895], [0.107, 5.235, 12.278], [8.048, 1.057, 15.507], [0.813, 4.178, 13.176], [4.712, 5.612, 17.845], [8.795, 4.537, 17.422], [2.213, 3.889, 12.526], [8.586, 5.7, 15.186], [10.205, 0.669, 14.488], [9.952, 0.217, 17.02], [10.474, 2.938, 13.242], [2.629, 9.426, 16.169], [0.994, 8.648, 18.807], [8.044, 5.421, 19.794], [5.348, 6.978, 17.939], [2.903, 10.39, 17.37], [7.106, 2.002, 17.657], [8.996, 5.836, 16.591]]}, "structure_after_r2SCAN": {"cell_angstrom": [10.5, 10.5, 30.0], "elements": "O O Si Si O O O O O Si O O O Si Si Si O O Si O Si O O Si O Si O Si O O O O O O O Si Si O Si O Si Si Si O O O Si Si O Si O O O O Si O O Si O O O O O O Si O O O O O Si O Hf O O O O Hf Hf Hf O O O O O Hf O Hf O Hf O O O O Hf Hf O O Hf O O O Hf Hf Hf O O O O Hf O O Hf O O Hf Hf O O O O O O O O Hf O Hf O O O O Hf O O O Hf Hf O Hf O O Hf O Ti P O O Ti O P O O O O O P P O O O O O O P O O O O O P", "tags": "010111000101001111101011001110110110000000100001010000011011101101010011221212221111212121112222121211121222112221121122122111121112122122211212111111111111111111111111111", "positions_angstrom": [[4.548, 9.423, 6.258], [9.842, 3.64, 9.23], [1.286, 8.733, 8.867], [0.454, 2.553, 9.673], [6.215, 2.206, 15.226], [4.971, 0.929, 13.26], [8.358, 1.677, 8.428], [8.595, 7.397, 7.721], [8.01, 4.345, 7.533], [4.666, 6.136, 10.244], [7.079, 8.586, 5.768], [1.683, 0.73, 12.221], [4.397, 6.359, 8.645], [4.321, 5.8, 7.148], [5.857, 7.767, 12.4], [4.261, 9.96, 13.459], [8.946, 8.632, 10.031], [8.084, 4.802, 12.136], [9.257, 5.824, 11.699], [0.946, 1.65, 8.41], [9.376, 7.326, 9.158], [2.76, 8.645, 8.179], [5.929, 1.352, 9.669], [5.22, 2.408, 13.923], [8.089, 6.135, 5.542], [7.242, 4.876, 6.189], [7.14, 8.603, 11.915], [4.348, 1.729, 9.713], [5.264, 8.704, 13.6], [6.336, 0.711, 5.286], [4.949, 7.52, 11.043], [3.296, 5.46, 10.806], [6.229, 2.314, 7.325], [6.094, 6.271, 13.008], [4.12, 2.933, 10.78], [0.662, 1.818, 6.799], [0.393, 9.435, 6.192], [3.767, 2.085, 8.26], [6.037, 2.273, 5.728], [2.039, 2.406, 6.223], [8.977, 3.139, 7.997], [6.831, 1.205, 8.326], [2.475, 10.261, 11.199], [0.237, 0.528, 5.893], [6.647, 10.227, 7.705], [4.456, 2.57, 5.587], [3.451, 2.866, 6.842], [8.729, 8.695, 11.652], [1.895, 8.942, 5.75], [2.864, 3.927, 10.972], [9.952, 2.892, 6.714], [6.951, 3.549, 5.216], [3.434, 4.455, 7.125], [9.718, 8.455, 5.599], [8.378, 7.651, 6.134], [3.468, 0.487, 10.185], [1.724, 3.486, 9.968], [3.227, 8.516, 6.605], [9.132, 9.071, 15.323], [1.334, 4.685, 14.466], [3.394, 9.432, 12.211], [3.613, 6.975, 6.278], [5.889, 3.539, 12.961], [5.869, 5.106, 10.702], [6.135, 9.835, 6.208], [9.05, 6.031, 10.09], [0.512, 7.299, 9.044], [9.334, 7.322, 12.304], [0.296, 9.447, 7.805], [5.799, 5.492, 6.582], [6.475, 4.886, 12.225], [1.443, 9.385, 10.328], [1.738, -0.014, 22.986], [5.573, 8.74, 22.507], [9.597, 7.004, 20.601], [0.37, -0.01, 24.459], [9.261, 8.637, 18.73], [9.576, 1.736, 24.087], [1.738, 6.986, 22.985], [9.576, 8.735, 24.089], [5.074, 0.187, 18.748], [9.379, 10.042, 12.236], [3.91, 8.416, 19.179], [4.095, -0.004, 20.965], [5.618, 6.989, 24.465], [7.936, 7.199, 19.226], [8.43, -0.014, 24.515], [5.521, 1.511, 20.41], [2.85, 1.736, 22.703], [10.198, 5.043, 20.442], [2.303, 3.419, 16.946], [3.806, 8.156, 16.168], [0.371, 6.989, 24.46], [8.43, 3.487, 24.514], [4.323, 8.735, 24.09], [6.987, 6.986, 22.991], [10.64, 6.305, 16.54], [0.323, 5.242, 22.502], [2.424, 6.976, 19.124], [8.098, 1.737, 22.703], [4.235, 5.206, 16.184], [6.164, -0.117, 16.2], [7.785, 3.549, 18.639], [1.738, 3.486, 22.986], [5.52, 8.965, 20.472], [8.43, 6.986, 24.516], [5.619, -0.012, 24.464], [8.099, 5.237, 22.702], [6.757, -0.008, 20.899], [5.188, 9.06, 17.485], [8.101, 8.736, 22.703], [5.619, 3.488, 24.465], [4.322, 5.236, 24.091], [3.793, 2.294, 19.558], [9.493, 3.105, 19.779], [4.323, 1.735, 24.092], [10.157, 8.277, 16.976], [6.647, 8.719, 18.729], [0.324, 8.741, 22.503], [5.572, 5.241, 22.508], [1.345, 3.48, 20.848], [0.37, 3.488, 24.458], [3.178, 3.487, 24.514], [5.979, 4.353, 17.843], [1.537, -0.13, 20.732], [10.596, 1.555, 20.44], [6.781, 3.029, 20.346], [6.988, -0.015, 22.992], [6.699, 7.283, 20.836], [1.422, 1.657, 18.874], [1.134, 5.292, 19.054], [3.178, -0.014, 24.514], [2.297, 3.483, 18.984], [0.323, 1.741, 22.501], [2.852, 8.737, 22.699], [9.501, -0.008, 20.526], [9.574, 5.236, 24.088], [6.987, 3.487, 22.991], [5.572, 1.742, 22.507], [2.99, 0.28, 19.282], [1.771, 7.204, 20.875], [3.177, 6.986, 24.513], [10.554, 8.816, 20.351], [2.85, 5.237, 22.701], [10.447, 1.018, 12.538], [6.94, 1.191, 16.146], [3.256, 10.125, 14.739], [1.393, 8.785, 15.801], [2.87, 4.132, 15.497], [10.278, 1.708, 10.838], [9.578, 0.028, 15.525], [3.83, 2.936, 14.547], [8.429, 6.824, 17.139], [3.754, 5.299, 18.618], [0.193, 5.148, 12.189], [8.27, 0.96, 15.354], [0.858, 4.107, 13.131], [4.944, 5.424, 17.56], [9.013, 4.348, 17.155], [2.228, 3.751, 12.457], [8.811, 5.517, 14.92], [10.476, 0.586, 14.45], [10.121, 0.07, 16.931], [10.497, 2.886, 13.259], [2.785, 9.284, 15.973], [1.2, 8.388, 18.532], [8.302, 5.246, 19.538], [5.545, 6.804, 17.633], [3.066, 10.207, 17.194], [7.247, 1.821, 17.48], [9.208, 5.649, 16.33]]}, "notes_on_the_results": {"note": "This is one small cell. Its step scatters from cell to cell by 0.6 to 1.2 V, depending on the layer, so only the mean of many is a prediction. A state's shares are as the DFT code divides it among the atoms, and another division would give other shares. In 32 of the 112 cells in the mean, cutting 3 bonds or fewer would part the two films. The other 80 have a mean shift of −0.44 ± 0.11 V."}, "run_times": ["melt and quench of 2 cells with the learned potential PET-MAD, 64 runs (171 atoms): 2,286 to 6,537 s each on 4 vCPUs (AMD EPYC, Intel Xeon).", "r²SCAN relaxation, 127 runs (171 atoms): 95 to 1,172 s each on 16 vCPUs (AMD EPYC, Intel Xeon).", "HSE06 single point, 3 runs (171 atoms): 509 to 821 s each on 16 vCPUs (AMD EPYC, Intel Xeon)."]}